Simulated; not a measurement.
{"formula": "Ru2TaSn", "space_group": "I4/mmm", "property": "Mössbauer parameters", "of": {"nucleus": "99Ru"}, "method": {"name": "r²SCAN", "program": "dft", "known_error": "In our tests its isomer shifts missed 11 measured ones by 0.06 mm/s on average, of a range of 1.9."}, "notes": ["The parameters are for atoms at rest. Velocities are for the γ ray of 89.4 keV. The coupling is eQVzz, for the excited level's tabulated quadrupole moment Q of +231 mb (Stone, IAEA, INDC(NDS)-0833, 2021).", "The hyperfine field rests on the calculated magnetic order, leaves out its orbital and dipolar parts, which can be as large, and isn't given as a value. In our tests on two oxides, with parallel spins, it was 0.9 and 2.9 times the measured one.", "The isomer shift is against Ru metal, from the density at the nucleus by a straight line that is fitted to the measured shifts of 11 sites. Four of those are complex ions, which we calculated in salts of our own choice. We haven't compared this nucleus's calculated couplings with measured ones.", "Spin–orbit coupling is left out, which can move the gradients at and beside Ta and Sn. In our tests it moved some heavy elements' by next to nothing, and Bi's in Bi₂Se₃ by over half.", "The gradients are those of the magnetic state, whose order, uneven filling of the orbitals or slight distortion can give a site a gradient or an asymmetry that the structure's symmetry forbids.", "The remaining notes are on the crystal's structure and ground state.", "The magnetic orders were compared without spin–orbit coupling, which is strong on Ru, and can change which is lowest.", "r²SCAN can give a metal moments that are too large, or that the real one lacks, and can choose the wrong order."], "caution": "The crystal's structure or ground state is in some doubt; see the notes after the results.", "values": {"sites": {"Ru": {"isomer_shift_mm_per_s": -0.48, "quadrupole_coupling_mm_per_s": -0.02, "Vzz_1e21_V_per_m2": -0.32, "asymmetry": 0, "Vzz_axis": "along c (towards a neighbouring Ru)", "contact_hyperfine_field_T": null}}}, "structure": {"cell": {"a": 4.567, "c": 6.159}, "sites": [["Ru", "4d", 0, 0.5, 0.25], ["Ta", "2a", 0, 0, 0], ["Sn", "2b", 0, 0, 0.5]], "relaxed_in": "r²SCAN", "starting_structure": "a calculated one from the Open Quantum Materials Database"}, "ground_state": {"method": "r²SCAN", "program": "dft", "energy_above_hull_meV_per_atom": 26, "magnetic_order": "antiferromagnetic", "kind_of_order_is_decided_in_this_method": false}, "notes_on_the_results": {"notes": ["At Ru the calculation gives a contact hyperfine field of size 2.9 T.", "By Löwdin's projections, Ru's d orbitals hold 7.52 electrons, and dxy + dx²−y² − (dxz + dyz)/2 − dz² is +0.04, with z along the axis of Vzz. These counts move charge from anions to cations, so they compare only between sites with like neighbours, and to about 0.03 electron. A positive imbalance makes Vzz more positive, but uneven p orbitals, which aren't counted, often outweigh it.", "The remaining notes are on the crystal's structure and ground state.", "The crystal's relaxation began in space group Fm-3m with 4 atoms in the primitive cell, and didn't keep that symmetry.", "The crystal lies 26 meV per atom above another structure of this formula, one from OQMD in space group I4/mmm too, with much the same sites.", "The magnetic order is undecided, since the lowest states are too close to rank with confidence."]}, "run_times": {"this_property": ["r²SCAN single point with electric field gradients, 2 runs (8 atoms, spin-polarised): 28 s (1,372 k-points) and 52 s (2,916 k-points) on 16 vCPUs (AMD EPYC).", "r²SCAN single point (8 atoms, 720 k-points, spin-polarised): 72 s on 4 vCPUs (AMD EPYC).", "Together these used 26 vCPU-minutes."]}}